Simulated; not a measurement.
{"formula": "Ba2CaCrO6", "space_group": "Fm-3m", "property": "spin–orbit splittings at the band edges", "method": {"name": "r²SCAN with spin–orbit coupling", "program": "dft", "known_error": "In our tests on 11 semiconductors with no atom heavier than tellurium, r²SCAN's split-off energies were typically 5% under the measured ones (in Carrier and Wei, arXiv:cond-mat/0403409), while its gaps are usually too narrow, and its spin splittings have had only one test against measurement (Sakano et al., arXiv:1205.3005)."}, "notes": ["The bands, and so the gap, were made self-consistent with spin–orbit coupling, with no atom moved.", "The crystal has an inversion, which with time reversal keeps every level twofold, so no band's spins are split."], "structure": {"cell": {"a": 8.208}, "sites": [["Ba", "8c", 0.25, 0.25, 0.25], ["Ca", "4a", 0, 0, 0], ["Cr", "4b", 0.5, 0.5, 0.5], ["O", "24e", 0.2768, 0, 0]], "relaxed_in": "r²SCAN", "starting_structure": "a calculated one from the Open Quantum Materials Database"}, "values": {"r²SCAN_gap_without_the_coupling_eV": 0.72, "r²SCAN_gap_with_the_coupling_eV": 0.72, "valence_top_at": "Γ", "conduction_bottom_at": "X", "valence_spin_splitting_meV": 0, "valence_spin_splitting_coefficient_α_eV_Å": 0, "conduction_spin_splitting_meV": 0, "conduction_spin_splitting_coefficient_α_eV_Å": 0}, "ground_state": {"method": "r²SCAN", "program": "dft", "energy_above_hull_meV_per_atom": 98, "magnetic_order": "none"}, "notes_on_the_results": {"notes": ["Without the coupling, the valence edge at Γ is a threefold level. With it, the second pair of levels there lies under 1 meV lower than the first, and the third 18 meV lower. The closest fit to one threefold level has a split-off energy of 18 meV. That doesn't count as a value, since without the coupling another level lies only 286 meV beyond it, and may be among those pairs.", "Without the coupling, the conduction edge isn't a threefold level that lies clear of the other bands, so it gets no split-off energy.", "The remaining notes are on the crystal's structure and ground state.", "At its size, the gap in r²SCAN is typically 20 to 40% too narrow, by our tests, and can be under half the real one."]}, "run_times": {"this_property": ["r²SCAN+SOC single point with band energies (10 atoms, 5×5×5 k-mesh, with a search for the band edges over many further k-points): 8 s on 16 vCPUs (AMD EPYC)."]}}